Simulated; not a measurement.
{"formula": "Cr2TeO6", "space_group": "P4_2/mnm", "property": "shifts of the vibrations at Γ with pressure", "method": {"name": "harmonic modes at Γ, from force constants by displacements in r²SCAN+U, in cells with 2% less and more volume, with the shape and atoms relaxed, in the same magnetic order", "program": "The DFT code, with our own scripts for the modes and their slopes", "known_error": "We haven't tested a magnet's slopes against measurement, but in 14 insulators without moments, half of 62 measured slopes, all under 10 cm⁻¹ per GPa, were met within 0.4."}, "notes": ["A Grüneisen parameter is −d ln ν/d ln V, and a slope is that times the frequency over the bulk modulus, both at zero pressure and 0 K.", "In our tests, two codes' Grüneisen parameters differed by up to 0.15 for lines above 170 cm⁻¹, and mostly by up to 0.4 for those from 90 to 150, and none under 90 was compared. For a line near 90 cm⁻¹ that pressure softens fast, they were −5.9 and −4.4.", "Polar modes are taken at their transverse frequencies.", "The values leave out spin–orbit coupling.", "The remaining notes are on the crystal's structure and ground state.", "In our tests on oxides, the gap in r²SCAN with a U missed measured ones by 0.5 eV on average, and was about as often too wide as too narrow.", "r²SCAN+U can choose the wrong magnetic order, or give one to a crystal that really has none."], "structure": {"cell": {"a": 4.561, "c": 9.029}, "sites": [["Cr", "4e", 0, 0, 0.335], ["Te", "2a", 0, 0, 0], ["O", "4f", 0.3002, 0.3002, 0], ["O", "8j", 0.3075, 0.3075, 0.3367]], "relaxed_in": "r²SCAN+U (U = 1 eV on Cr)", "starting_structure": "a measured one from the Crystallography Open Database"}, "values": {"highest_mode_slope_cm-1_per_GPa": 5.3, "highest_mode_gruneisen_parameter": 1.48, "least_gruneisen_parameter_of_modes_from_50_cm-1": -5.4, "modes": [{"frequency_cm-1": 127, "symmetry": "B1g", "allowed_in": "Raman", "gruneisen_parameter": -5.4, "slope_cm-1_per_GPa": -3.1, "kinetic_energy_and_motion": "O 100%"}, {"frequency_cm-1": 140, "symmetry": "Eu", "allowed_in": "infrared", "gruneisen_parameter": 0.5, "slope_cm-1_per_GPa": 0.3, "kinetic_energy_and_motion": "Te 68%, Cr 17%, O 16%"}, {"frequency_cm-1": 209, "symmetry": "Eg", "allowed_in": "Raman", "gruneisen_parameter": 0.81, "slope_cm-1_per_GPa": 0.8, "kinetic_energy_and_motion": "Cr 81%, O 19%"}, {"frequency_cm-1": 214, "symmetry": "B1u", "allowed_in": "neither Raman nor infrared", "gruneisen_parameter": 0.68, "slope_cm-1_per_GPa": 0.7, "kinetic_energy_and_motion": "Te 64%, Cr 25%"}, {"frequency_cm-1": 226, "symmetry": "A2g", "allowed_in": "neither Raman nor infrared", "gruneisen_parameter": -0.53, "slope_cm-1_per_GPa": -0.6, "kinetic_energy_and_motion": "O 100%"}, {"frequency_cm-1": 272, "symmetry": "A1u", "allowed_in": "neither Raman nor infrared", "gruneisen_parameter": -0.25, "slope_cm-1_per_GPa": -0.3, "kinetic_energy_and_motion": "O 100%"}, {"frequency_cm-1": 275, "symmetry": "Eu", "allowed_in": "infrared", "gruneisen_parameter": -0.05, "slope_cm-1_per_GPa": -0.1, "kinetic_energy_and_motion": "O 66%, Te 23%"}, {"frequency_cm-1": 288, "symmetry": "Eg", "allowed_in": "Raman", "gruneisen_parameter": 0.44, "slope_cm-1_per_GPa": 0.6, "kinetic_energy_and_motion": "O 64%, Cr 36%"}, {"frequency_cm-1": 298, "symmetry": "B1u", "allowed_in": "neither Raman nor infrared", "gruneisen_parameter": 1.27, "slope_cm-1_per_GPa": 1.7, "kinetic_energy_and_motion": "Cr 58%, O 24%, Te 19%"}, {"frequency_cm-1": 315, "symmetry": "Eu", "allowed_in": "infrared", "gruneisen_parameter": 0.83, "slope_cm-1_per_GPa": 1.2, "kinetic_energy_and_motion": "O 52%, Te 31%, Cr 18%"}, {"frequency_cm-1": 323, "symmetry": "Eu", "allowed_in": "infrared", "gruneisen_parameter": 0.45, "slope_cm-1_per_GPa": 0.7, "kinetic_energy_and_motion": "O 55%, Cr 41%"}, {"frequency_cm-1": 326, "symmetry": "Eg", "allowed_in": "Raman", "gruneisen_parameter": 1.59, "slope_cm-1_per_GPa": 2.4, "kinetic_energy_and_motion": "Cr 67%, O 33%"}, {"frequency_cm-1": 336, "symmetry": "B2g", "allowed_in": "Raman", "gruneisen_parameter": 0.99, "slope_cm-1_per_GPa": 1.5, "kinetic_energy_and_motion": "Cr 76%, O 24%"}, {"frequency_cm-1": 343, "symmetry": "B2u", "allowed_in": "neither Raman nor infrared", "gruneisen_parameter": 0.5, "slope_cm-1_per_GPa": 0.8, "kinetic_energy_and_motion": "O 100%"}, {"frequency_cm-1": 368, "symmetry": "A2u", "allowed_in": "infrared", "gruneisen_parameter": 0.74, "slope_cm-1_per_GPa": 1.2, "kinetic_energy_and_motion": "Te 51%, Cr 42%"}, {"frequency_cm-1": 372, "symmetry": "Eu", "allowed_in": "infrared", "gruneisen_parameter": 1.95, "slope_cm-1_per_GPa": 3.3, "kinetic_energy_and_motion": "Cr 67%, Te 21%"}, {"frequency_cm-1": 378, "symmetry": "A1g", "allowed_in": "Raman", "gruneisen_parameter": 1.34, "slope_cm-1_per_GPa": 2.3, "kinetic_energy_and_motion": "Cr 100%"}, {"frequency_cm-1": 390, "symmetry": "B1g", "allowed_in": "Raman", "gruneisen_parameter": 0.49, "slope_cm-1_per_GPa": 0.9, "kinetic_energy_and_motion": "O 100%"}, {"frequency_cm-1": 406, "symmetry": "A2g", "allowed_in": "neither Raman nor infrared", "gruneisen_parameter": 0.61, "slope_cm-1_per_GPa": 1.1, "kinetic_energy_and_motion": "O 100%"}, {"frequency_cm-1": 504, "symmetry": "Eg", "allowed_in": "Raman", "gruneisen_parameter": 2.02, "slope_cm-1_per_GPa": 4.6, "kinetic_energy_and_motion": "O 88%; stretches Cr–O"}, {"frequency_cm-1": 528, "symmetry": "A2u", "allowed_in": "infrared", "gruneisen_parameter": 1.54, "slope_cm-1_per_GPa": 3.7, "kinetic_energy_and_motion": "O 69%, Cr 24%; stretches Cr–O"}, {"frequency_cm-1": 538, "symmetry": "Eg", "allowed_in": "Raman", "gruneisen_parameter": 1.29, "slope_cm-1_per_GPa": 3.2, "kinetic_energy_and_motion": "O 98%; stretches Cr–O"}, {"frequency_cm-1": 553, "symmetry": "Eu", "allowed_in": "infrared", "gruneisen_parameter": 1.48, "slope_cm-1_per_GPa": 3.7, "kinetic_energy_and_motion": "O 91%; stretches Cr–O"}, {"frequency_cm-1": 556, "symmetry": "B1u", "allowed_in": "neither Raman nor infrared", "gruneisen_parameter": 1.6, "slope_cm-1_per_GPa": 4.0, "kinetic_energy_and_motion": "O 92%; stretches Cr–O"}, {"frequency_cm-1": 577, "symmetry": "A1g", "allowed_in": "Raman", "gruneisen_parameter": 1.26, "slope_cm-1_per_GPa": 3.3, "kinetic_energy_and_motion": "O 100%; stretches Cr–O"}, {"frequency_cm-1": 603, "symmetry": "A2u", "allowed_in": "infrared", "gruneisen_parameter": 1.21, "slope_cm-1_per_GPa": 3.3, "kinetic_energy_and_motion": "O 98%; stretches Cr–O"}, {"frequency_cm-1": 609, "symmetry": "Eu", "allowed_in": "infrared", "gruneisen_parameter": 1.9, "slope_cm-1_per_GPa": 5.3, "kinetic_energy_and_motion": "O 89%; stretches Te–O and Cr–O"}, {"frequency_cm-1": 610, "symmetry": "Eg", "allowed_in": "Raman", "gruneisen_parameter": 1.61, "slope_cm-1_per_GPa": 4.5, "kinetic_energy_and_motion": "O 98%; stretches Te–O and Cr–O"}, {"frequency_cm-1": 659, "symmetry": "Eu", "allowed_in": "infrared", "gruneisen_parameter": 2.01, "slope_cm-1_per_GPa": 6.0, "kinetic_energy_and_motion": "O 91%; stretches Te–O and Cr–O"}, {"frequency_cm-1": 660, "symmetry": "B2g", "allowed_in": "Raman", "gruneisen_parameter": 1.24, "slope_cm-1_per_GPa": 3.7, "kinetic_energy_and_motion": "O 90%; stretches Te–O and Cr–O"}, {"frequency_cm-1": 672, "symmetry": "B1u", "allowed_in": "neither Raman nor infrared", "gruneisen_parameter": 1.06, "slope_cm-1_per_GPa": 3.2, "kinetic_energy_and_motion": "O 82%; stretches Cr–O"}, {"frequency_cm-1": 680, "symmetry": "A1g", "allowed_in": "Raman", "gruneisen_parameter": 1.83, "slope_cm-1_per_GPa": 5.7, "kinetic_energy_and_motion": "O 100%; stretches Cr–O and Te–O"}, {"frequency_cm-1": 681, "symmetry": "B2g", "allowed_in": "Raman", "gruneisen_parameter": 1.73, "slope_cm-1_per_GPa": 5.3, "kinetic_energy_and_motion": "O 86%; stretches Cr–O"}, {"frequency_cm-1": 754, "symmetry": "A1g", "allowed_in": "Raman", "gruneisen_parameter": 1.51, "slope_cm-1_per_GPa": 5.2, "kinetic_energy_and_motion": "O 100%; stretches Cr–O and Te–O"}, {"frequency_cm-1": 761, "symmetry": "B1u", "allowed_in": "neither Raman nor infrared", "gruneisen_parameter": 1.41, "slope_cm-1_per_GPa": 4.9, "kinetic_energy_and_motion": "O 91%; stretches Te–O and Cr–O"}, {"frequency_cm-1": 763, "symmetry": "A2u", "allowed_in": "infrared", "gruneisen_parameter": 1.49, "slope_cm-1_per_GPa": 5.2, "kinetic_energy_and_motion": "O 98%; stretches Cr–O and Te–O"}, {"frequency_cm-1": 786, "symmetry": "B2g", "allowed_in": "Raman", "gruneisen_parameter": 1.48, "slope_cm-1_per_GPa": 5.3, "kinetic_energy_and_motion": "O 100%; stretches Cr–O and Te–O"}], "bulk_modulus_GPa": 220, "percent_change_of_axes_for_1_percent_of_volume": {"a": 0.38, "c": 0.23}}, "ground_state": {"method": "r²SCAN+U", "program": "dft", "energy_above_hull_meV_per_atom": 0, "magnetic_order": "antiferromagnetic"}, "notes_on_the_results": {"notes": ["A separate calculation of its harmonic spectrum, by frozen waves, found no imaginary mode at its own wavevectors."]}, "run_times": {"this_property": ["r²SCAN+U relaxation in a fixed cell, 5 runs (18 atoms, 192 k-points, spin-polarised): from 14 s (2 steps) to 32 s (4 steps) on 16 vCPUs (AMD EPYC), summing to 1.8 min.", "r²SCAN+U finite-difference Γ-point phonons with their ground state, 3 runs (18 atoms, 72 k-points, spin-polarised): 2.4 to 2.5 min each on 16 vCPUs (AMD EPYC), summing to 7.4 min.", "Together these used 2.4 vCPU-hours."]}}